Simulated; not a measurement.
{"formula": "Nd2CuO4", "space_group": "I4/mmm", "property": "orbital make-up of the electronic states", "method": {"name": "r²SCAN+U (U = 3 eV on Cu), with Löwdin's projections of the states", "program": "our DFT code", "known_error": "In our tests on eleven compounds of Cr to Ni, VASP's U, which acts on other orbitals than our DFT code's, gave the d states 1 to 9 points more of the valence edge, in one made the lowest empty state another band's, and moved the d states' centre up by up to 0.4 eV and the anion's p down by up to 0.6 in the five where those were compared, while another choice of orbitals often changes a share by 10 to 60% of itself."}, "notes": ["Our DFT code projects the states on free atoms' orbitals, made orthogonal by Löwdin's method, and our own script averages over energy, so counts and shares are approximate.", "A shell's centre is the mean energy of the middle 80% of its filled states, over all its element's atoms, and its marks are the means around their 10% and 90% points. Its count includes its share of the bonds, so a formally empty shell has one too.", "What a shell has below the lowest energy that is counted, as in the 2s bands of N, O and F, is left out, so its count can be short.", "Energies are from the valence-band top, and states are counted down to −12 eV. A shell may have gaps between its marks, so its centre is a mean and needn't be a level. Weight in a distant band can pull a mark far out, and the centre too.", "The U lowers the filled states of the shell that it acts on and raises the empty ones, so these figures depend on its size.", "The shares of the highest filled and the lowest empty state are means over any states that are degenerate with them. Those within 0.3 eV can differ, since a flatter band nearby can outweigh that state.", "The rest of the states lies in shells that aren't named, such as most elements' outer s, or in no orbital, as between the atoms. Most metals' empty p shells aren't projected on, so their neighbours' counts and shares take in part of that weight.", "The d shell of Nd is wide enough to take in part of the neighbours' states, so its weight in the filled states can be too high.", "The remaining notes are on the crystal's structure and ground state.", "Nd is calculated as trivalent, with its 4f electrons held in the core, so their moment and levels are left out. Its PAW file is pslibrary's, regenerated with an added f projector that was set by agreement with VASP.", "In our tests on ten oxides and oxychlorides of divalent Cu, the gap in r²SCAN with a U missed measured ones by 0.4 eV on average, and was from 1.0 too narrow to 0.4 too wide.", "r²SCAN+U can choose the wrong magnetic order, or give one to a crystal that really has none."], "caution": "The crystal's structure or ground state is in some doubt; see the notes after the results.", "structure": {"cell": {"a": 3.957, "c": 12.244}, "sites": [["Nd", "4e", 0, 0, 0.351], ["Cu", "2a", 0, 0, 0], ["O", "4c", 0, 0.5, 0], ["O", "4d", 0, 0.5, 0.25]], "relaxed_in": "r²SCAN+U (U = 3 eV on Cu)", "starting_structure": "a measured one from the Crystallography Open Database"}, "values": {"filled_shells": {"Nd 5d": {"electrons_per_atom": 1.3, "centre_eV": -2.24, "lower_mark_eV": -3.9, "upper_mark_eV": -1.0}, "Cu 3d": {"electrons_per_atom": 9.3, "centre_eV": -3.86, "lower_mark_eV": -5.3, "upper_mark_eV": -1.8}, "O 2p": {"electrons_per_atom": 4.9, "centre_eV": -1.76, "lower_mark_eV": -4.2, "upper_mark_eV": -0.4}}, "shares_within_0.3_eV_of_the_valence_band_top_percent": {"O 2p": 91, "Cu 3d": 3, "Nd 5d": 3, "the rest": 3}, "shares_within_0.3_eV_of_the_conduction_band_bottom_percent": {"Cu 3d": 66, "O 2p": 17, "Nd 5d": 1, "the rest": 16}, "shares_of_the_highest_filled_state_percent": {"O 2p": 85, "Cu 3d": 12, "the rest": 3}, "shares_of_the_lowest_empty_state_percent": {"Cu 3d": 69, "O 2p": 12, "Nd 5d": 1, "the rest": 18}}, "ground_state": {"method": "r²SCAN+U", "program": "our DFT code", "energy_above_hull_meV_per_atom": 0, "magnetic_order_without_4f_moments": "antiferromagnetic"}, "notes_on_the_results": {"notes": ["The remaining notes are on the crystal's structure and ground state.", "Learned potentials relaxed some other structures of this formula and put them higher, and DFT didn't calculate them, so one may still be lower.", "The electrons with a U may settle in several states, and this is the lowest that a search found in this cell."]}, "run_times": {"this_property": ["Our DFT code, r²SCAN+U single point with density of states (14 atoms, 6×6×6 k-mesh, 1,210-point k-mesh for the density of states, spin-polarised): 65 s on 16 vCPUs (AMD EPYC)."]}}